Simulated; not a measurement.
{"formula": "Na4ThS4", "space_group": "C2/m", "property": "effective masses", "method": {"name": "r²SCAN+rVV10 without spin–orbit coupling or phonons, as the bare bands' conductivity masses, averaged over each edge's carriers at 300 K", "program": "The DFT code and BoltzTraP2 26.3.1", "known_error": "We have no test on the bands of thorium, whose masses depend strongly on the functional."}, "notes": ["A carrier's mass is the harmonic mean over directions.", "The distance to the next band is the least at one k-point, among the states within 0.1 eV of the edge.", "Values are capped at 50 mₑ. A heavier mass is only rough, and the interpolation's noise can make it far too light.", "In reality an actinide's 5f bands are much changed by spin–orbit coupling and by correlation, which are left out, so the figures for any edge that is made of them are only a rough guide.", "Coordinates of k are in the reciprocal axes of the conventional cell.", "The remaining notes are on the crystal's structure and ground state.", "The gap in r²SCAN+rVV10 is typically 20 to 30% too narrow, by our tests."], "values": {"electron_mass_mₑ": 1.4, "electron_masses_by_direction_mₑ": {"along b": 0.69, "along a": 1.5, "normal to the ab plane": "over 50"}, "electron_density_of_states_mass_mₑ": 2.3, "effective_density_of_conduction_states_at_300_K_per_cm3": 8.6e+19, "conduction_bottom_at": "zone-boundary point k = (1, 0, 0)", "distance_to_the_next_conduction_band_eV": 0.3, "hole_mass_mₑ": 2.1, "hole_masses_by_direction_mₑ": {"along b": 0.94, "at 16° from the normal to the ab plane": 3.8, "at 16° from a": 8.0}, "hole_density_of_states_mass_mₑ": 4.9, "effective_density_of_valence_states_at_300_K_per_cm3": 2.7e+20, "valence_top_at": "zone-boundary point k = (1, 0, −0.5)", "distance_to_the_next_valence_band_eV": 0.0}, "structure": {"cell": {"a": 13.54, "b": 4.158, "c": 9.911, "beta": 122.08}, "sites": [["Na", "4i", 0.2035, 0, 0.8183], ["Na", "4i", 0.3622, 0, 0.6089], ["Th", "2a", 0, 0, 0], ["S", "4i", 0.212, 0, 0.2848], ["S", "4i", 0.4207, 0, 0.1134]], "relaxed_in": "r²SCAN+rVV10", "starting_structure": "a calculated one from the Alexandria database"}, "ground_state": {"method": "r²SCAN+rVV10", "program": "dft", "energy_above_hull_meV_per_atom": 49, "magnetic_order": "none"}, "notes_on_the_results": {"notes": ["Electrons, whose edge lies at the zone-boundary point k = (1, 0, 0): 0.69 mₑ along b, 1.47 along a and 68 normal to the ab plane, with a harmonic mean of 1.40. Their density-of-states mass, with all bands and valleys, is 2.27 mₑ. At the edge's own wavevector, the next band lies 0.42 eV higher. Among the states within 0.1 eV of the edge, that vertical distance falls to about 0.30 eV."]}, "run_times": {"this_property": ["r²SCAN+rVV10 single point with band energies, 5 runs (9 atoms, 48 k-points): from 5 s (bands at 69 k-points) to 13 s (bands at 320 k-points) on 16 vCPUs, summing to 39 s.", "r²SCAN+rVV10 single point with band energies (9 atoms, 48 k-points, bands at 40 k-points): 18 s on 4 vCPUs (Intel Xeon).", "BoltzTraP2, band interpolation and Boltzmann transport (9 atoms, 7 bands, 633 irreducible k-points): 33 s on 4 vCPUs (Intel Xeon).", "Together these used 14 vCPU-minutes."]}}